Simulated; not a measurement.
{"formula": "Ba2ZrWO6", "space_group": "I4/mmm", "property": "magnetic ground state among collinear orders", "method": {"name": "r²SCAN+U (U = 3 eV on W)", "program": "dft", "known_error": "On oxides and halides with a U in our tests, it told rightly whether a magnet has a net moment or is an antiferromagnet in 158 of 184, missed measured ordered moments by 0.3 μB on average, and gave an order to 10 of 11 that really have none. Its competing phases and elements may have used one too. Put on one zero, their energies agreed within 0.13 meV per atom in nine of ten, but about one magnetic run in fifty ended in another state."}, "notes": ["The moments are spins alone, and a site's is that within a sphere whose radius is about 0.4 of its atom's shortest bond. That holds only a third to three quarters of a 4d or 5d ion's spin.", "The values with spin–orbit coupling rest on a further run, with no atom moved and the spins started along c. All the others leave it out.", "The gap in r²SCAN+U may be too narrow, but a U on Mo or W can also open a gap in a crystal that is really a metal.", "The magnetic orders were compared without spin–orbit coupling, which is strong on W, and can change which is lowest."], "caution": "Some of these results are doubtful; see the notes after them.", "structure": {"cell": {"a": 5.829, "c": 8.402}, "sites": [["Ba", "4d", 0, 0.5, 0.25], ["Zr", "2a", 0, 0, 0], ["W", "2b", 0, 0, 0.5], ["O", "4e", 0, 0, 0.249], ["O", "8h", 0.2551, 0.2551, 0]], "relaxed_in": "r²SCAN+U (U = 3 eV on W)", "starting_structure": "a calculated one from the Alexandria database"}, "values": {"magnetic_order": "antiferromagnetic", "kind_of_order_is_decided_in_this_method": true, "net_moment_μB_per_formula_unit": 0.0, "site_moments_μB": {"W": [0.88, -0.88]}, "with_spin_orbit": {"sizes_of_spin_moments_μB": {"W": 0.85}}, "without_it_on_the_same_k_points": {"sizes_of_spin_moments_μB": {"W": 0.88}}, "list_of_orders": [{"order": "the ground state's order (spins opposed in 2/3 of the W–W pairs at 5.84 Å, none at 5.86 Å and all at 5.91 Å)", "energy_meV_per_magnetic_atom": -57}, {"order": "spins opposed in 2/3 of the W–W pairs at 5.84 Å, all at 5.86 Å and half at 5.91 Å", "energy_meV_per_magnetic_atom": -34}, {"order": "spins opposed in 2/3 of the W–W pairs at 5.84 Å, none at 5.86 Å and half at 5.91 Å", "energy_meV_per_magnetic_atom": -34}, {"order": "spins opposed in 2/3 of the W–W pairs at 5.84 Å, all at 5.86 Å and none at 5.91 Å", "energy_meV_per_magnetic_atom": -32}, {"order": "parallel spins", "energy_meV_per_magnetic_atom": 0}]}, "ground_state": {"method": "r²SCAN+U", "program": "dft", "energy_above_hull_meV_per_atom": 32}, "notes_on_the_results": {"notes": ["By their coarse meshes of k-points, the list's energies can be several meV off.", "The lowest calculated mixture of competing phases rests on the fitted energy of W, with which that metal's compounds are usually off by 0.1 eV for each of its atoms, and seldom by over 0.3. Alloys and other metal-rich compounds of W are left out in r²SCAN+U, and one of them might lower the mixture.", "Spins are parallel out to 5.83 Å, and opposed in all of the W–W pairs at 5.89 Å and in none at 8.24 Å. The spins form alternating (001) layers, 4.2 Å apart.", "This is the lowest state found from seven collinear starts. The list's distances and energies, per W, are from rougher runs with fewer k-points, on the structure relaxed from parallel spins. With the two compared states relaxed and with the full k-points, this state lies 66 meV per W below parallel spins. The list leaves out further states, from −32 up.", "The electrons with a U may settle in several states, and this is the lowest that a search found in this cell."]}}